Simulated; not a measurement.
{"formula": "YNi6Si4", "space_group": "P-6m2", "property": "phonon-limited electrical resistivity", "method": {"name": "Harmonic phonons and their coupling to the electrons by linear response in r²SCAN, without spin–orbit coupling, and then the Boltzmann equation, whose result our own script scales to the converged plasma energy", "program": "dft", "known_error": "In our tests it gave 0.35 to 1.6 times the measured resistivities of 37 compounds, and typically 0.85 times."}, "notes": ["The mesh of phonons stands for a supercell 11 Å wide. The electrons' smearing of 0.4 eV, with which the phonons were calculated, can hide a weak charge-density wave. For the sums over the Fermi surface, the phonons and their coupling were interpolated onto a much denser mesh.", "The resistivity that is given without an axis is the inverse of the conductivity's mean over directions, the mean free path is a mean too, and the plasma energy a root mean square.", "In our tests on 20 superconductors, λ in r²SCAN was typically 1.5 times the value inferred from experiment."], "values": {"resistivity_300K_microohm_cm": 24, "resistivity_by_axis_300K_microohm_cm": {"a": 32, "c": 17}, "resistivity_rise_300K_percent_per_K": 0.39, "resistivity_77K_microohm_cm": 2.9, "resistivity_of_8nm_wire_along_best_of_three_axes_300K_microohm_cm": 25, "current_weighted_mean_free_path_300K_nm": 7.8, "drude_lifetime_300K_fs": 16, "electronic_thermal_conductivity_by_wiedemann_franz_300K_W_per_m_K": 30, "plasma_energy_eV": 3.5, "plasma_energy_by_axis_eV": {"a": 3.1, "c": 4.2}, "root_mean_square_fermi_speed_1e6_m_per_s": 0.34, "states_of_both_spins_at_fermi_level_per_eV_per_atom": 0.52, "electron_phonon_coupling_lambda": 0.29, "transport_electron_phonon_coupling": 0.3, "phonon_energy_below_which_half_of_the_transport_coupling_lies_meV": 22, "phonon_energy_below_which_half_of_the_resistivity_at_77K_lies_meV": 18}, "structure": {"cell": {"a": 6.552, "c": 3.681}, "sites": [["Y", "1a", 0, 0, 0], ["Ni", "3j", 0.5352, 0.4648, 0], ["Ni", "3k", 0.2049, 0.7951, 0.5], ["Si", "1c", "1/3", "2/3", 0], ["Si", "3k", 0.8028, 0.1972, 0.5]], "relaxed_in": "r²SCAN", "starting_structure": "a calculated one from the Alexandria database"}, "ground_state": {"method": "r²SCAN", "program": "dft", "energy_above_hull_meV_per_atom": 4, "magnetic_order": "none"}, "notes_on_the_results": {"notes": ["In μΩ cm, the resistivity is 1207 times the transport coupling, λ_tr, over the square of the plasma energy in eV, times 0.91 for how fully 300 K excites the phonons, and times 0.92 for the rest: the current favours the states that scatter least, and the bands change within kT of the Fermi level. The rise with temperature and the value at 77 K are by Ziman's formula, which at 77 K lay 10 to 80% above the full Boltzmann equation in our tests.", "The wire is a square one along c, the best of three directions at right angles, whose walls scatter every electron diffusely. Wires in other directions may differ: in our two tests on cubic metals, they gave up to 7% more in NiAl, and about twice as much in ReO₃.", "The mean free path isn't scaled to the converged plasma energy, and its convergence with the mesh for the Fermi surface wasn't checked. With an eighth of the points on the mesh for the Fermi surface, the resistivity comes out within 1%, and the wire's differs by under 1%. The density of states on the mesh for the Fermi surface is 5% above the converged one, so λ is probably about as much too high. The figure that is given for the states at the Fermi level is the converged one, and not the mesh's. The phonons' own mesh wasn't refined. At q = (0, 0, 0.5) and q = (0.5, 0, 0.5) in the reciprocal axes of the cell that is given, where a distortion would double the primitive cell, the phonons are merely interpolated, so an instability there could be missed."]}, "run_times": {"this_property": ["r²SCAN single point, 2 runs (11 atoms): 10 s (96 k-points) and 33 s (896 k-points) on 4 vCPUs (Intel Xeon).", "r²SCAN relaxation (11 atoms, 360 k-points, 2 steps): 11 s on 16 vCPUs (Intel Xeon).", "r²SCAN DFPT electron–phonon coupling with its ground state, Boltzmann resistivity and Eliashberg equations (11 atoms, 324 k-points, 12-point q-mesh, 6,144-point fine k- and q-mesh): 19 min on 60 vCPUs (Intel Xeon).", "Together these used 19 vCPU-hours."]}}